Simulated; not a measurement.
{"formula": "WB2", "space_group": "P6_3/mmc", "property": "the elastic constants, and the bulk, shear and Young's moduli", "method": {"name": "small strains, starting from the crystal as relaxed in r²SCAN", "program": "VASP 6.6.1", "run_in": "r²SCAN", "as_run": ["VASP strained the relaxed crystal, in r²SCAN."], "in_general": "The cell is strained slightly along each independent direction, its atoms are relaxed, and the elastic constants are read from the stresses, in the ground state's own method and magnetic order. The moduli are Hill's means for a dense polycrystal at 0 K. They say how a perfect crystal gives at first, and nothing of when it yields or breaks. Our DFT code, VASP or ABINIT gives the forces and stresses, and our own scripts fit the constants to them. Outside our DFT code they also relax the atoms, and they correct VASP's stress for its cutoff.", "caveats": ["This compound was long called W₂B₅, but is now known to be W₂B₄."]}, "notes": ["VASP strained the relaxed crystal, in r²SCAN."], "values": {"bulk_modulus_in_GPa": 338, "shear_modulus_in_GPa": 239, "Young's_modulus_in_GPa": 580}, "structure": {"cell": {"a": 3.012, "c": 13.952}, "sites": [["W", "4f", "1/3", "2/3", 0.6355], ["B", "2b", 0, 0, 0.25], ["B", "2c", "1/3", "2/3", 0.25], ["B", "4f", "1/3", "2/3", 0.0233]], "relaxed_in": "r²SCAN", "starting_structure": "a calculated one from the Materials Project"}, "notes_on_the_results": {"notes": ["Elastic constants in GPa (atoms relaxed under strains of about 2%, x along a and y in the plane of a and b): C₁₁ = 622, C₁₂ = 147, C₁₃ = 199, C₃₃ = 723, C₄₄ = 242.", "A polycrystal, by Hill's mean: bulk modulus 338 GPa, shear modulus 239 GPa, Young's modulus 580 GPa, Poisson's ratio 0.21."]}, "run_times": {"this_calculation": ["The learned potential PET-OMat, finite-difference Hessian to precondition DFT's relaxation, 4 runs (12 atoms): 9 to 12 s each on 4 vCPUs (AMD EPYC), summing to 41 s.", "VASP, r²SCAN relaxation in a fixed cell for the elastic constants, 2 runs (12 atoms, 1,805 k-points, 3 steps): 5.8 to 6.8 min each on 16 vCPUs (AMD EPYC).", "VASP, r²SCAN relaxation in a fixed cell for the elastic constants, 2 runs (12 atoms, 1,805 k-points, 3 steps): 15 min each on 32 vCPUs (AMD EPYC).", "Together these used 19 vCPU-hours."]}}